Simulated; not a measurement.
{"series": "Loss of X from B(OH)X2 as a radical, in the gas", "what_changes": "the ligand X", "about": "These values are gathered from the members' own records, and the series may have further members that aren't given here. A pair of members is compared in the methods that have both. The methods disagree on it if two put it in opposite orders, each by more than any stated margin, and it's otherwise too close to tell if one is within that margin. Signs are counted likewise. A percentage is null where the mean size is within the margin. Agreement between methods doesn't show that they're right.", "quantities": [{"quantity": "the reaction's enthalpy at 298 K, in kJ/mol", "methods_and_checks": ["Single points, in Gaussian bases, on PBE0-D3(BJ) structures, with shared vibrational and spin–orbit terms. CCSD(T) is in a triple-zeta basis, with MP2's correction to quadruple zeta. A member may never have been made. The check that follows covers only the members that are marked as within it. On 36 measured main-group bond enthalpies (nearly all to H, halogens or alkyls, and none of them to Ga or In), ωB97M-V is off by a mean of 10 kJ/mol (3.1%), and passes the marks that were set beforehand."], "members": [{"member": "BH2(OH) (X = H)", "ωB97M-V": 438.4, "PBE0-D3(BJ)": 416.9, "r²SCAN-D4": 413.8, "ωB97M(2)": 436.2, "CCSD(T)": 434.9}, {"member": "BMe2(OH) (X = Me)", "ωB97M-V": 438.6, "PBE0-D3(BJ)": 420.4, "r²SCAN-D4": 399.9, "ωB97M(2)": 436.6, "CCSD(T)": 428.1}, {"member": "BF2(OH) (X = F)", "ωB97M-V": 707.7, "PBE0-D3(BJ)": 685.7, "r²SCAN-D4": 687.1, "ωB97M(2)": 700.9, "CCSD(T)": 704.6}, {"member": "BCl2(OH) (X = Cl)", "ωB97M-V": 509.3, "PBE0-D3(BJ)": 494.6, "r²SCAN-D4": 488.8, "ωB97M(2)": 503.1, "CCSD(T)": 495.1}, {"member": "B(NMe2)2(OH) (X = NMe2, dimethylamido)", "ωB97M-V": 463.3, "PBE0-D3(BJ)": 437.6, "r²SCAN-D4": 418.7, "ωB97M(2)": 462.0, "CCSD(T)": 457.9}], "agreement": {"margin": 4.0, "all methods": {"on_each_member's_sign": {"agree": 5, "disagree": 0}, "on_each_pair's_order": {"agree": 9, "disagree": 0, "too_close_to_tell": 1}}, "PBE0-D3(BJ) against ωB97M-V": {"on_each_member's_sign": {"agree": 5, "disagree": 0}, "on_each_pair's_order": {"agree": 9, "disagree": 0, "too_close_to_tell": 1}, "mean_difference": -20.4, "mean_absolute_difference_as_percent_of_the_mean_size": 4.0, "mean_absolute_difference_in_changes_between_members_as_percent_of_their_mean_size": 4.2}, "r²SCAN-D4 against ωB97M-V": {"on_each_member's_sign": {"agree": 5, "disagree": 0}, "on_each_pair's_order": {"agree": 9, "disagree": 0, "too_close_to_tell": 1}, "mean_difference": -29.8, "mean_absolute_difference_as_percent_of_the_mean_size": 5.8, "mean_absolute_difference_in_changes_between_members_as_percent_of_their_mean_size": 10.9}, "ωB97M(2) against ωB97M-V": {"on_each_member's_sign": {"agree": 5, "disagree": 0}, "on_each_pair's_order": {"agree": 9, "disagree": 0, "too_close_to_tell": 1}, "mean_difference": -3.7, "mean_absolute_difference_as_percent_of_the_mean_size": 0.7, "mean_absolute_difference_in_changes_between_members_as_percent_of_their_mean_size": 2.5}, "CCSD(T) against ωB97M-V": {"on_each_member's_sign": {"agree": 5, "disagree": 0}, "on_each_pair's_order": {"agree": 9, "disagree": 0, "too_close_to_tell": 1}, "mean_difference": -7.34, "mean_absolute_difference_as_percent_of_the_mean_size": 1.4, "mean_absolute_difference_in_changes_between_members_as_percent_of_their_mean_size": 4.8}}}, {"quantity": "the length of the bond that breaks, in Å", "methods_and_checks": ["Relaxed in PBE0-D3(BJ), in the DFT code. On 33 measured gas-phase bond lengths, PBE0-D3(BJ) is off by a mean of 0.009 Å (0.5%), and passes the marks that were set beforehand."], "members": [{"member": "BH2(OH) (X = H)", "PBE0-D3(BJ)": 1.201}, {"member": "BMe2(OH) (X = Me)", "PBE0-D3(BJ)": 1.575}, {"member": "BF2(OH) (X = F)", "PBE0-D3(BJ)": 1.327}, {"member": "BCl2(OH) (X = Cl)", "PBE0-D3(BJ)": 1.761}, {"member": "B(NMe2)2(OH) (X = NMe2, dimethylamido)", "PBE0-D3(BJ)": 1.432}]}]}